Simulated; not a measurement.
{"material": "Pm-3m FeCo(110) on Im-3m W(110)", "family": "joints between two conductors", "design": {"substrate": "W", "film": "FeCo", "fit": 1}, "method": "One abrupt interface between two stoichiometric slabs in vacuum, at 0 K, with the film strained to the substrate. Each crystal was relaxed beforehand in r²SCAN+rVV10 in VASP. The learned potential PET-MAD ranked its faces and endings, and with D3 chose the arrangement, and but for a ferromagnet set the film's thinning and inner displacements and each slab's far face, which DFT holds as they are. r²SCAN+rVV10 in our DFT code (PAW, 480 eV, dipole correction) relaxed up to 6 Å on each side of the interface, and the same atoms of each slab alone, for up to three pairs of endings. The values are those of the pair with the highest work of separation less what its two cuts cost in the potential.", "check_against_measurements": {"summary": "The works were compared with published values for 30 pairs. The 6 pairs of solid elements, whose values rest on estimated surface energies, were 0.27 J/m² off (root mean square), but the 24 of a metal on a carbide, nitride or boride, mostly measured as liquid drops and then raised by 28% (the median by which the solid metals' calculated surface energies exceed their liquids' measured surface tensions), were 1.3 J/m² too high on average, and their differences hardly beat predicting none (1.15 against 1.26 J/m²). The work functions of 41 faces, nearly all of elements, were 0.31 eV off, and 0.11 eV too low on average. Works between other compounds, and the distance, are unchecked. About a fifth of the library was added after this comparison: most of its magnets, ordered alloys and semimetals, every crystal of over 24 atoms, and those with Pr, Nd or a noble gas.", "properties": {"work of separation": {"bar": "missed, with an error in a change of 1.18 J/m², against a bar of 0.45 and 1.44 for predicting no change", "least_change_taken_as_resolved": "1.45 J/m²"}, "contact potential": {"bar": "missed, with an error in a change of 0.41 eV, against a bar of 0.30 and 0.82 for predicting no change", "least_change_taken_as_resolved": "0.45 eV"}}}, "warnings": ["Nothing tests whether the two crystals would react, or whether this interface could be grown. Other faces, endings or oxygen contents can give very different values."], "substrate": {"formula": "W", "space_group": "Im-3m", "lattice_lengths_A": [3.159, 3.159, 3.159], "face": "(110)", "cells_in_the_ending": 1, "outer_planes_before_relaxing": "W, W at 2.2 Å", "bare_work_function_eV": 4.98}, "film": {"formula": "FeCo", "space_group": "Pm-3m", "lattice_lengths_A": [2.828, 2.828, 2.828], "face": "(110)", "cells_in_the_ending": 1, "outer_planes_before_relaxing": "FeCo, FeCo at 2.0 Å", "bare_work_function_eV": 5.16}, "fit": "2 cells of FeCo(110) on 3 of W(110), with [001] along [1-1-1], in 21.2 Å² and 42 atoms; the film is strained by −3.3% and −3.3% in the plane and +3.6% along its normal", "values": {"work_of_separation_J_per_m2": 5.43, "shortest_distance_across_A": 2.54, "contact_potential_eV": 0.18}, "standard_errors": {}, "definitions": {"work_of_separation_J_per_m2": "The energy to part the interface into two relaxed slabs, with the film still strained.", "shortest_distance_across_A": "The shortest distance between an atom of the substrate and one of the film.", "contact_potential_eV": "The film's work function less the substrate's, on the bare faces that join."}, "search": ["the learned potential PET-MAD, with D3's dispersion, relaxed 32 placings, and has a work of separation of 6.08 J/m² for this one", "FeCo ends, before relaxing and in one cell of its face, in FeCo, FeCo at 2.0 Å", "the potential has no spin, and was given Cr in place of Fe and Ni in place of Co", "in the search, ferromagnetic FeCo kept its bulk's structure throughout"], "other_endings": [], "bonding": "shortest distance across 2.54 Å (Fe–W, the film's atom first); contacts within 1.17 times their covalent radii and 0.7 Å of both atoms' shortest: Fe–W 28.3 per nm² at 2.54–2.98 Å, Co–W 18.9 per nm² at 2.63–2.69 Å", "structure": {"cell_A": [[2.736, 0.0, 0.0], [0.0, 7.738, 0.0], [0.0, 0.0, 38.4]], "symbols": "W W W W W W W W W W W W W W W W W W Fe Co Fe Co Fe Co Fe Co Fe Co Fe Co Fe Co Fe Co Fe Co Fe Co Fe Co Fe Co", "substrate_atoms": 18, "positions_from_the_learned_potential_A": [[0.91, 1.29, 7.38], [0.0, 0.0, 9.54], [0.91, 1.29, 11.76], [0.0, 0.0, 14.0], [0.91, 1.29, 16.24], [2.73, 7.71, 18.46], [0.0, 3.87, 7.38], [1.82, 2.58, 9.54], [0.0, 3.87, 11.76], [1.82, 2.58, 14.0], [0.01, 3.87, 16.23], [1.84, 2.61, 18.46], [1.82, 6.45, 7.38], [0.91, 5.16, 9.54], [1.82, 6.45, 11.76], [0.91, 5.16, 14.0], [1.82, 6.45, 16.22], [0.91, 5.16, 18.45], [0.91, 1.28, 31.02], [2.28, 3.21, 31.02], [0.91, 3.21, 28.94], [2.28, 1.28, 28.94], [0.91, 1.28, 26.87], [2.28, 3.21, 26.87], [0.91, 3.21, 24.8], [2.28, 1.28, 24.8], [0.91, 1.28, 22.73], [2.28, 3.21, 22.73], [0.91, 3.21, 20.66], [2.28, 1.28, 20.66], [0.91, 5.14, 31.02], [2.28, 7.08, 31.02], [0.91, 7.08, 28.94], [2.28, 5.14, 28.94], [0.91, 5.14, 26.87], [2.28, 7.08, 26.87], [0.91, 7.08, 24.8], [2.28, 5.14, 24.8], [0.91, 5.14, 22.73], [2.28, 7.08, 22.73], [0.91, 7.08, 20.66], [2.28, 5.14, 20.66]], "relaxed_positions_A": [[0.91, 1.29, 7.38], [0.0, 0.0, 9.54], [0.91, 1.29, 11.76], [-0.0, -0.0, 13.99], [0.91, 1.29, 16.23], [2.7, 7.72, 18.44], [0.0, 3.87, 7.38], [1.82, 2.58, 9.54], [0.0, 3.87, 11.76], [1.83, 2.58, 13.99], [0.01, 3.87, 16.23], [1.86, 2.6, 18.45], [1.82, 6.45, 7.38], [0.91, 5.16, 9.54], [1.82, 6.45, 11.76], [0.91, 5.16, 13.99], [1.82, 6.45, 16.23], [0.91, 5.16, 18.46], [0.9, 1.27, 30.96], [2.27, 3.21, 30.96], [0.9, 3.21, 28.89], [2.27, 1.27, 28.89], [0.9, 1.27, 26.82], [2.27, 3.21, 26.82], [0.9, 3.21, 24.79], [2.27, 1.27, 24.78], [0.9, 1.27, 22.75], [2.26, 3.21, 22.76], [0.86, 3.2, 20.7], [2.27, 1.27, 20.75], [0.9, 5.14, 30.96], [2.27, 7.08, 30.96], [0.9, 7.08, 28.89], [2.27, 5.14, 28.89], [0.9, 5.14, 26.82], [2.27, 7.08, 26.82], [0.9, 7.08, 24.79], [2.27, 5.14, 24.79], [0.9, 5.14, 22.75], [2.28, 7.07, 22.76], [0.95, 7.07, 20.7], [2.27, 5.14, 20.71]], "largest_force_eV_per_A": 0.042}, "run_times": ["structure search with the learned potential PET-MAD and D3 (42 atoms): 70 s on 16 vCPUs (AMD EPYC).", "r²SCAN+rVV10 relaxation of a slab in our DFT code, 3 runs (18 to 42 atoms): 14 to 182 s each on 16 vCPUs (AMD EPYC).", "r²SCAN+rVV10 single point of a slab in our DFT code, 3 runs (18 to 42 atoms): 13 to 148 s each on 16 vCPUs (AMD EPYC)."]}